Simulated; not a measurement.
{"material": "amorphous SiO₂/largely crystalline HfO₂ with an oxide layer of 50% Tb and 50% Zr", "family": "dipole layers between amorphous silica and largely crystalline hafnia", "design": {"dopant": "Zr", "codopant": "Tb", "share": 50}, "added_cations_1e14_per_cm2": {"Tb": 3.63, "Zr": 3.63}, "method": "Learned potentials made this structure. NEP89 quenched the two films, and PET-MAD relaxed them, and then, with every mass set to 25 u, melted the middle of the stack at 5000 K, held it at 3200 K for 4.5 ps, cooled it to 1400 K in 9 ps and then to 100 K, and relaxed it. r²SCAN in our DFT code at 500 eV (PAW, Γ point, dipole correction) then relaxed it for up to 12 steps, towards 0.12 eV/Å. Atoms tagged 0 stayed where the potentials put them, and those tagged 2 moved as one body. The undoped stacks' and crystalline oxides' values were calculated beforehand in our DFT code, with the same PAW files. A threshold shift is the vacuum step of a blank, which is the same stack with a layer of HfO₂, less this stack's. The learned potential is poor for open 4f shells, so it melted Y in place of Tb, and only the DFT relaxation tells the two apart. There Tb is trivalent, with its 4f electrons held in the core, so their levels are left out of the gap.", "check_against_measurements": "This method missed its check: for six elements, differences between mean shifts were 0.32 V off, where 0.25 was allowed and predicting no change gives 0.44. That supports a large change's direction, and not its size. The other quantities are unchecked. No measured shift was compared for Tb. No measured shift was compared for Zr.", "limits": "There is no silicon channel, gate metal or fixed charge, and the layer was put at the interface by hand. The potentials have no explicit long-range electrostatics. PET-MAD's energies favour large dipoles more than r²SCAN's do, so it probably exaggerates differences between layers. The slab's free faces can set its gap. The melt's height is fixed by an assumed volume for each oxide, which the added thickness mostly repeats.", "note": "This is one small glass. Its step scatters from glass to glass by 0.6 to 1.2 V, depending on the layer, so only the mean of many is a prediction. A state's shares are as our DFT code divides it among the atoms, and another division would give other shares.", "caution": "Some of these results are doubtful; see the notes after them.", "zero_of_the_shifts": "The blank only adds HfO₂ to HfO₂, which should shift nothing, yet its vacuum step lies 0.26 ± 0.05 V from that of the stack with no layer, for an unknown cause. So the zero of these shifts is unsure by about that much, and those from the blank were mostly more negative than the measured ones.", "threshold_shift_of_all_cells_V": {"mean": -0.348, "standard_error": 0.06, "cells": 125, "mean_from_the_stack_with_no_layer": -0.085}, "r2SCAN": {"vacuum_step_hafnia_less_silica_eV": -2.433, "slab_gap_eV": 2.098, "highest_filled_state_shares": {"O": 0.95, "Si": 0.05, "Hf": 0.0, "Zr": 0.0, "Tb": 0.01}, "lowest_empty_state_shares": {"O": 0.4, "Si": 0.0, "Hf": 0.58, "Zr": 0.01, "Tb": 0.0}, "threshold_shift_V": 1.659, "largest_force_left_eV_per_angstrom": 0.299, "dopants": {"Tb": {"effective_coordination_number": 4.94, "oxygen_bond_angstrom": 2.27, "share_of_its_oxygens_on_Si": 0.43, "share_of_its_oxygens_on_Hf": 0.57}, "Zr": {"effective_coordination_number": 5.12, "oxygen_bond_angstrom": 2.063, "share_of_its_oxygens_on_Si": 0.41, "share_of_its_oxygens_on_Hf": 0.68}}, "Si_O_Si_bridges": 38, "oxygens_on_one_Si": 19, "O_O_bonds": 0}, "structure_from_the_learned_potentials": {"cell_angstrom": [10.5, 10.5, 29.0], "elements": "O O O O O O Si O O O O Si O Si O O O O O O Si Si O O O Si O O Si Si O O Si O O O Si Si O O O Si O Si O Si O O O O O Si Si Si O O Si Si O Si O Si O Si O O O Si O O O Si O O O Hf O O O Hf Hf Hf O O O Hf Hf O O O O O O O O O O O Hf O O Hf O Hf O Hf O O Hf Hf O O Hf O O Hf Hf Hf O O O O O Hf Hf Hf O O O O O O Hf O O O Hf Hf O O Hf Hf O O O O O O Zr O O O Tb Zr Tb O O O Zr O O Zr Tb O O Tb", "tags": "1000110101101101010001000110101111010011010010111001100011011011001000101211222212112122121222211111122121122121211221122221211112122112111222121111111111111111111111", "positions_angstrom": [[4.476, 4.85, 14.695], [0.661, 9.747, 8.063], [6.392, 0.08, 5.798], [7.056, 6.276, 7.688], [0.73, 0.911, 10.032], [6.556, 4.675, 9.669], [3.548, 4.322, 8.31], [9.78, 2.01, 11.702], [1.014, 5.761, 5.44], [5.298, 1.423, 12.932], [2.171, 5.979, 13.217], [2.032, 4.522, 5.739], [4.575, 8.406, 9.709], [5.824, 9.389, 9.696], [0.21, 8.219, 5.945], [8.647, 1.926, 9.283], [8.786, 9.761, 6.787], [0.357, 3.902, 9.309], [6.623, 9.384, 8.212], [3.448, 2.837, 8.957], [7.683, 5.137, 8.618], [4.765, 1.522, 11.37], [4.848, 4.446, 7.34], [6.923, 8.059, 5.862], [3.56, 4.6, 5.087], [0.325, 5.442, 9.155], [1.393, 6.278, 9.98], [0.083, 6.417, 7.851], [1.595, 10.119, 9.354], [8.781, 2.547, 7.812], [5.897, 2.759, 15.261], [5.04, 5.698, 11.822], [2.89, 1.04, 16.455], [3.955, 5.199, 9.625], [0.452, 0.403, 5.684], [7.763, 5.734, 12.378], [10.4, 6.648, 6.241], [6.131, 1.59, 6.365], [10.318, 5.374, 11.991], [9.656, 9.543, 16.729], [1.228, 3.154, 5.29], [8.981, 6.103, 11.425], [7.602, 1.926, 6.924], [0.953, 1.858, 6.251], [1.823, 9.035, 10.475], [5.069, 4.354, 5.734], [8.904, 5.675, 9.763], [5.49, 0.422, 10.379], [8.693, 0.925, 15.132], [2.431, 1.623, 6.86], [10.278, 2.245, 7.305], [9.588, 1.192, 10.353], [8.343, 9.027, 11.374], [3.51, 1.493, 8.052], [5.62, 2.829, 5.413], [5.017, 1.381, 7.519], [10.456, 6.299, 15.578], [5.04, 1.572, 14.494], [8.871, 6.285, 5.755], [5.22, 4.648, 10.612], [9.016, 10.196, 10.51], [7.275, 6.494, 6.096], [3.404, 5.332, 16.972], [0.891, 4.972, 13.104], [2.263, 4.556, 7.351], [8.531, 4.134, 7.68], [6.89, 8.73, 10.762], [10.399, 9.663, 6.617], [6.222, 5.468, 5.341], [3.064, 0.186, 8.862], [7.34, 8.809, 15.695], [7.186, 9.444, 6.677], [9.257, 7.69, 11.32], [4.091, 10.215, 23.901], [3.896, 3.758, 19.692], [9.326, 7.318, 19.885], [9.328, 2.569, 21.899], [7.587, 7.775, 23.855], [7.593, 10.218, 23.904], [5.838, 3.816, 23.483], [5.906, 3.499, 19.727], [7.59, 1.158, 22.378], [9.775, 9.097, 19.183], [7.324, 1.52, 20.246], [4.089, 2.522, 23.85], [7.957, 8.901, 17.692], [4.093, 6.403, 22.377], [9.34, 0.039, 22.09], [4.608, 7.64, 14.793], [4.088, 4.966, 23.909], [5.921, 5.262, 18.581], [2.334, 2.562, 21.898], [0.594, 4.962, 23.913], [9.335, 7.816, 21.898], [5.842, 0.04, 22.086], [8.238, 9.433, 12.935], [9.395, 1.51, 18.207], [6.708, 0.126, 17.719], [2.562, 2.112, 19.581], [7.541, 6.44, 20.389], [1.015, 3.587, 19.249], [5.843, 9.068, 23.476], [5.836, 2.566, 21.895], [5.239, 9.076, 16.071], [7.588, 4.967, 23.913], [9.708, 2.763, 19.736], [3.581, 10.07, 16.588], [0.584, 2.52, 23.854], [9.337, 3.817, 23.488], [5.832, 7.257, 19.554], [5.842, 5.287, 22.093], [4.021, 6.597, 20.26], [7.59, 6.406, 22.383], [4.645, 9.076, 19.751], [0.569, 1.287, 20.266], [2.344, 9.064, 23.476], [0.594, 6.4, 22.381], [8.99, 9.352, 14.722], [0.153, 4.955, 14.595], [2.35, 7.812, 21.891], [7.583, 2.524, 23.856], [4.097, 7.773, 23.849], [9.342, 5.29, 22.101], [2.741, 8.72, 19.919], [4.09, 1.154, 22.376], [8.106, 4.993, 17.434], [0.496, 6.373, 20.253], [9.944, 5.569, 16.919], [7.229, 8.954, 19.698], [0.599, 7.771, 23.848], [2.209, 7.611, 18.534], [2.342, 5.284, 22.091], [9.341, 9.069, 23.481], [2.144, 10.45, 19.023], [1.294, 3.392, 13.096], [0.592, 10.211, 23.907], [5.11, 4.319, 16.61], [6.032, 0.098, 19.65], [8.187, 4.014, 19.239], [2.338, 0.036, 22.087], [0.589, 1.152, 22.38], [2.34, 3.816, 23.483], [1.404, 6.958, 15.821], [5.843, 7.815, 21.891], [5.82, 0.336, 15.207], [6.696, 5.383, 16.007], [8.316, 6.996, 18.098], [6.035, 2.807, 17.867], [0.257, 0.052, 18.176], [1.234, 1.044, 16.456], [5.836, 8.015, 17.641], [4.343, 1.226, 20.238], [6.149, 5.958, 13.721], [1.28, 1.634, 12.09], [2.381, 5.497, 19.045], [5.125, 3.089, 11.034], [3.23, 2.099, 17.647], [8.556, 3.291, 16.347], [7.342, 1.702, 16.406], [0.684, 0.727, 13.699], [9.55, 7.406, 14.829], [3.101, 6.285, 15.082], [3.057, 7.276, 10.714], [3.176, 1.318, 11.521], [3.492, 1.664, 15.03], [10.428, 2.269, 14.991]]}, "structure_after_r2SCAN": {"cell_angstrom": [10.5, 10.5, 29.0], "elements": "O O O O O O Si O O O O Si O Si O O O O O O Si Si O O O Si O O Si Si O O Si O O O Si Si O O O Si O Si O Si O O O O O Si Si Si O O Si Si O Si O Si O Si O O O Si O O O Si O O O Hf O O O Hf Hf Hf O O O Hf Hf O O O O O O O O O O O Hf O O Hf O Hf O Hf O O Hf Hf O O Hf O O Hf Hf Hf O O O O O Hf Hf Hf O O O O O O Hf O O O Hf Hf O O Hf Hf O O O O O O Zr O O O Tb Zr Tb O O O Zr O O Zr Tb O O Tb", "tags": "1000110101101101010001000110101111010011010010111001100011011011001000101211222212112122121222211111122121122121211221122221211112122112111222121111111111111111111111", "positions_angstrom": [[4.536, 4.949, 14.537], [0.661, 9.747, 8.063], [6.392, 0.08, 5.798], [7.056, 6.276, 7.688], [0.803, 0.956, 10.005], [6.564, 4.672, 9.656], [3.548, 4.322, 8.31], [9.838, 1.89, 11.719], [1.014, 5.761, 5.44], [5.611, 1.424, 12.652], [2.351, 6.082, 12.986], [2.032, 4.522, 5.739], [4.603, 8.439, 9.764], [5.832, 9.439, 9.675], [0.21, 8.219, 5.945], [8.678, 1.972, 9.307], [8.786, 9.761, 6.787], [0.413, 3.903, 9.323], [6.623, 9.384, 8.212], [3.448, 2.837, 8.957], [7.683, 5.137, 8.618], [4.808, 1.581, 11.23], [4.848, 4.446, 7.34], [6.923, 8.059, 5.862], [3.56, 4.6, 5.087], [0.384, 5.431, 9.122], [1.43, 6.305, 9.934], [0.083, 6.417, 7.851], [1.606, 10.114, 9.343], [8.781, 2.547, 7.812], [6.184, 3.09, 14.854], [5.097, 5.798, 11.747], [3.4, 1.354, 16.128], [3.95, 5.239, 9.595], [0.452, 0.403, 5.684], [7.888, 5.558, 12.284], [10.4, 6.648, 6.241], [6.131, 1.59, 6.365], [10.429, 5.429, 11.936], [10.186, 9.957, 16.431], [1.228, 3.154, 5.29], [9.057, 6.081, 11.354], [7.602, 1.926, 6.924], [0.953, 1.858, 6.251], [1.822, 9.075, 10.515], [5.069, 4.354, 5.734], [8.932, 5.667, 9.724], [5.47, 0.511, 10.194], [9.024, 1.296, 14.932], [2.431, 1.623, 6.86], [10.278, 2.245, 7.305], [9.65, 1.177, 10.301], [8.421, 9.1, 11.286], [3.51, 1.493, 8.052], [5.62, 2.829, 5.413], [5.017, 1.381, 7.519], [10.755, 6.639, 15.412], [5.393, 1.809, 14.168], [8.871, 6.285, 5.755], [5.222, 4.716, 10.566], [9.131, 10.15, 10.297], [7.275, 6.494, 6.096], [3.739, 5.749, 16.782], [1.062, 5.069, 12.994], [2.263, 4.556, 7.351], [8.531, 4.134, 7.68], [6.902, 8.895, 10.807], [10.399, 9.663, 6.617], [6.222, 5.468, 5.341], [3.064, 0.186, 8.862], [7.772, 9.217, 15.417], [7.186, 9.444, 6.677], [9.202, 7.683, 11.298], [4.669, 10.643, 23.573], [4.417, 4.182, 19.28], [9.845, 7.723, 19.517], [9.905, 2.996, 21.572], [8.165, 8.203, 23.528], [8.171, 10.645, 23.576], [6.416, 4.244, 23.156], [6.457, 3.874, 19.473], [8.168, 1.585, 22.051], [10.342, 9.497, 18.889], [7.954, 1.897, 19.946], [4.667, 2.95, 23.523], [8.448, 9.32, 17.279], [4.671, 6.83, 22.05], [9.918, 0.466, 21.762], [4.935, 7.808, 14.518], [4.666, 5.393, 23.581], [6.456, 5.658, 18.444], [2.911, 2.99, 21.57], [1.172, 5.39, 23.586], [9.913, 8.244, 21.57], [6.42, 0.467, 21.758], [8.511, 9.67, 12.783], [10.113, 2.028, 17.766], [7.283, 0.569, 17.458], [3.135, 2.562, 19.202], [8.121, 6.845, 20.092], [1.588, 3.991, 18.933], [6.421, 9.495, 23.148], [6.414, 2.993, 21.568], [5.692, 9.301, 15.69], [8.166, 5.395, 23.585], [10.272, 3.18, 19.379], [4.063, 10.384, 16.289], [1.162, 2.948, 23.526], [9.915, 4.245, 23.16], [6.408, 7.674, 19.232], [6.42, 5.714, 21.766], [4.58, 7.047, 19.962], [8.168, 6.833, 22.056], [5.219, 9.527, 19.503], [1.094, 1.68, 19.941], [2.922, 9.492, 23.148], [1.172, 6.827, 22.053], [9.657, 9.838, 14.349], [0.451, 5.21, 14.529], [2.927, 8.239, 21.564], [8.161, 2.952, 23.528], [4.675, 8.201, 23.521], [9.92, 5.718, 21.773], [3.319, 9.228, 19.639], [4.668, 1.581, 22.048], [8.321, 5.354, 17.194], [1.005, 6.767, 19.947], [10.218, 5.945, 16.768], [7.789, 9.356, 19.368], [1.177, 8.198, 23.52], [2.681, 8.136, 18.3], [2.92, 5.712, 21.763], [9.919, 9.496, 23.153], [2.763, 10.962, 18.694], [1.326, 3.433, 13.085], [1.17, 10.639, 23.579], [5.218, 4.461, 16.405], [6.624, 0.498, 19.35], [8.662, 4.353, 18.972], [2.916, 0.464, 21.76], [1.167, 1.58, 22.053], [2.918, 4.244, 23.156], [1.727, 7.253, 15.653], [6.421, 8.242, 21.564], [6.202, 0.686, 15.012], [6.806, 5.58, 15.833], [8.622, 7.412, 17.802], [6.538, 3.202, 17.595], [0.817, 0.431, 17.896], [1.768, 1.419, 16.223], [6.198, 8.43, 17.353], [4.945, 1.72, 19.901], [6.32, 6.006, 13.581], [1.32, 1.603, 12.092], [2.889, 5.987, 18.839], [5.055, 3.177, 10.993], [3.869, 2.567, 17.171], [8.85, 3.692, 16.046], [7.593, 2.082, 16.051], [0.744, 0.545, 13.681], [9.942, 7.773, 14.614], [3.355, 6.544, 14.843], [3.073, 7.28, 10.759], [3.24, 1.35, 11.563], [3.832, 1.89, 14.626], [10.677, 2.686, 15.11]]}, "notes_on_the_results": {"known_limit": "Where our DFT code holds a lanthanide's 4f shell in the core, it uses pslibrary's PAW files with an added f projector. That projector was set by agreement with VASP, so a repeat in VASP isn't wholly independent. "}, "run_times": ["melt and quench of 2 cells with the learned potential PET-MAD, 64 runs (166 atoms): 2,493 to 5,575 s each on 4 vCPUs (AMD EPYC, Intel Xeon).", "r²SCAN relaxation in our DFT code, 127 runs (166 atoms): 112 to 939 s each on 16 vCPUs (AMD EPYC, Intel Xeon).", "HSE06 single point in our DFT code, 4 runs (166 atoms): 434 to 899 s each on 16 vCPUs (AMD EPYC, Intel Xeon)."]}